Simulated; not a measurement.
{"formula": "Nb2Co3Zn", "space_group": "P6_3/mmc", "property": "relaxed structure and formation energy", "method": {"name": "r²SCAN", "program": "dft", "known_error": "On magnetic metals in our tests, it missed measured formation enthalpies by 0.08 eV per atom and volumes by 2% on average. Its competing phases and elements may have used any of our builds. Put on one zero, their energies agreed within 0.13 meV per atom in nine of ten, but about one magnetic run in fifty ended in another state."}, "notes": ["A learned potential took the relaxation's first steps, and DFT finished it. No distortion of lower symmetry was looked for, except any that an order of spins or orbitals brings, so the crystal may be unstable against one.", "The hull is built from a list of measured and predicted phases of these elements, in the same method. Most of those were relaxed by a learned potential and then loosely by DFT, which in a few left the potential's cell as it was.", "In our tests the cohesive energies of 22 transition metals missed by 0.4 eV per atom on average, and a compound carries its elements' errors in proportion.", "The states at the Fermi level are averaged over about 0.1 eV.", "The formation energy is relative to bcc Nb, ferromagnetic fcc Co (lower in r²SCAN than its usual form) and hcp Zn.", "Our list of phases has no other structure of this formula, so none was compared.", "r²SCAN puts the magnetic metals Cr, Fe and Co too low in energy beside many of their compounds, so one that has been made can seem unstable, most of all where that element is among its competing phases. In our tests, the formation energies of CoSb, Co₂P, Zr₂Co, HfCo₂, FeGe, FeSi and Cr₃Si lay about 0.1 to 0.2 eV per atom above measured ones, but those of Pt's alloys with Cr or Fe (CrPt₃, FePt, FePt₃ and Fe₃Pt) lay about as far below.", "r²SCAN can give a metal moments that are too large, or that the real one lacks, and can choose the wrong order."], "structure": {"cell": {"a": 4.815, "c": 8.112}, "sites": [["Nb", "4f", "1/3", "2/3", 0.068], ["Co", "6h", 0.8283, 0.6566, 0.25], ["Zn", "2a", 0, 0, 0]], "relaxed_in": "r²SCAN", "before_relaxation": {"source": "a calculated one from the Alexandria database", "space_group": "P6_3/mmc", "cell": {"a": 4.904, "c": 7.654}, "sites": [["Nb", "4f", "1/3", "2/3", 0.0588], ["Co", "6h", 0.8283, 0.6566, 0.25], ["Zn", "2a", 0, 0, 0]]}}, "values": {"formation_energy_eV_per_atom": -0.096, "energy_above_hull_meV_per_atom": 68, "cohesive_energy_eV_per_atom": 4.85, "band_gap_eV": 0.0, "states_at_fermi_level_per_eV_per_atom": 0.9, "unenhanced_sommerfeld_coefficient_mJ_per_K2_per_mol_of_atoms": 2.11, "density_g_per_cm3": 8.73, "volume_Å3_per_atom": 13.57, "magnetic_order": "ferromagnetic", "kind_of_order_is_decided_in_this_method": true, "net_moment_μB_per_formula_unit": 6.47, "dimensions_of_bonding": 3, "is_polar": false, "nearest_neighbours_Å": {"Co–Co": 2.33, "Co–Zn": 2.48, "Nb–Co": 2.82}, "neighbours": {"Nb": "9 Co (6 at 2.82 and 3 at 2.91 Å), 3 Zn at 2.83 Å and 4 Nb (1 at 2.95 and 3 at 2.99 Å)", "Co": "4 Co (2 at 2.33 and 2 at 2.48 Å), 2 Zn at 2.48 Å and 6 Nb (4 at 2.82 and 2 at 2.91 Å) [icosahedron]", "Zn": "6 Co at 2.48 Å and 6 Nb at 2.83 Å [icosahedron]"}, "lowest_mixture_of_other_formulas": [{"formula": "NbCo2Zn", "space_group": "Fm-3m", "share_of_atoms": 0.667, "formation_energy_eV_per_atom": -0.182, "structure_is_from": "the Materials Project"}, {"formula": "NbCo", "space_group": "Pm-3m", "share_of_atoms": 0.333, "formation_energy_eV_per_atom": -0.127, "structure_is_from": "the Materials Project"}], "energy_above_that_mixture_meV_per_atom": 68}, "run_times": {"relaxation_and_ground_state": ["The learned potential PET-OMat, first guess at the structure, which DFT may not use (12 atoms): 8 s on 4 vCPUs (AMD EPYC).", "r²SCAN single point, 6 runs (12 atoms): from 10 s (320 k-points, light settings) to 48 s (320 k-points, spin-polarised, light settings) on 4 vCPUs (Intel Xeon), summing to 2.6 min.", "r²SCAN single point, 11 runs (spin-polarised): from 7 s (24 atoms, 192 k-points, light settings) to 37 s (12 atoms, 648 k-points) on 16 vCPUs, summing to 3.5 min.", "r²SCAN relaxation, 3 runs (spin-polarised, 6 steps): from 17 s (12 atoms, 320 k-points) to 47 s (24 atoms, 300 k-points) on 16 vCPUs, summing to 85 s.", "r²SCAN single point with band energies (12 atoms, 600 k-points, bands at 128 k-points, spin-polarised): 23 s on 16 vCPUs (Intel Xeon).", "Together these used 96 vCPU-minutes."]}}